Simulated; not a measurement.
{"title": "A matched pair for the selective deposition of Mo: MoO₂Cl₂, with BuSH as the inhibitor, on Mo(110) and on crystalline HfO₂", "precursor": "MoO₂Cl₂ [dichlorodioxomolybdenum]", "inhibitor": "BuSH [butanethiol]", "co-reactant": "H₂ [hydrogen]", "series": ["Selective deposition: MoO₂Cl₂ [dichlorodioxomolybdenum], after BuSH [butanethiol], on two surfaces. The first is bare Mo(110), and the second is each member in turn"], "method": "Plane-wave PAW DFT, on periodic slabs. Learned potentials quenched any glass and proposed the poses and paths, and r²SCAN+rVV10 refined the lowest, so it gives the structures, bond lengths and charges. The other functionals' energies are single points on those structures, with hybrids only where the slab has a gap. A lower pose or path may exist, and only a few sorts of first reaction were searched. On a layer those were up to three sorts at what is left of the surface, and one attack on the inhibitor.", "known_errors": "Such calculations failed our test of whether they predict a measured selectivity. A kinetic rule, which we fixed beforehand, turned their energies into a call of growth on one surface, on the other, or with no selectivity. It was right for 22 of 50 published cases (44%), where always saying “no selectivity” is right for 25. Of the 25 selective cases it got 6 and had 3 backwards, and it called 9 of the other 25 selective. Where all the functionals agreed it was right for 19 of 38. On 24 further cases it got 11, as does that same guess. This tests the slabs, the energies and that rule together, and says nothing of any one energy's accuracy. The simpler comparisons of rates that are given here weren't tested themselves, and neither they nor the methods' agreement should be read as a forecast of whether or where a film grows. Each surface is one small, ideal patch, which is taken to stay as it is. A rate is that of the most reactive site that was found, however scarce, so a face with few such sites can seem as reactive as one with many. Steps, grain boundaries, dirt, later reactions, the precursor's decomposition in the gas and the growth of nuclei are left out, so a ratio of first steps' rates isn't a film's selectivity. This method's transition states missed our check against measurements: r²SCAN+rVV10 put 18 of 19, mostly of small molecules on silicon and metals, lower against the gas than experiments do, and was off by 0.38 eV on average (76% of their mean size, or 3.7 decades in a rate at 250 °C), and rev-vdW-DF2 by 0.30 eV (59%). A second check judged r²SCAN+rVV10's mean errors by pass marks that we fixed beforehand. Its measurements are mostly of small molecules, and its desorptions mostly of weakly bound ones, near 200 K. The 55 free-energy barriers to desorption from metals were 22% off, mostly too high, which passes, but is no better than guessing one value for all (rev-vdW-DF2 was 30% off, mostly too low, and misses). Without Au and Ag r²SCAN+rVV10's error is 32%, which would miss. The 31 on bare oxides and graphite were 18% off, which passes (rev-vdW-DF2 was 29% off, and misses). The 20 prefactors of desorption were 1.5 decades off, mostly too high, which only just passes, but is no better than guessing one value for all. The 16 free-energy barriers to a first reaction on metals were 26% off, mostly too low, which misses (rev-vdW-DF2 was 26% off, mostly too low, and misses). The 14 free-energy barriers to a layer's decomposition on metals were 51% off, mostly too high, which misses, and is no better than guessing one value for all (rev-vdW-DF2 was 50% off, and misses). The worst was four times too high, in a perfect layer that left its fragments no free site, and 3 more layers gave no value. The 10 chances that a precursor reacts at a collision were 4.2 decades off, too high in 8, which misses, and is no better than guessing one value for all (rev-vdW-DF2 was 4.0 decades off, too high in 8, and misses). About half of those references are our estimates from the dose that saturates a face, whereas the calculation is for its best site. The 12 chances that H₂ or CH₄ reacts at a collision with a metal were 1.6 decades off, too high in 12, which passes (rev-vdW-DF2 was 1.0 decades off, too high in 10, and passes). The 43 full layers' densities were 27% off, which misses. On metals the outcome was right for 42 of 43 molecules that react on heating, and 18 of 27 that leave whole, which misses. Another 5 of its slowest cases hadn't ended. No rate was checked for a precursor of Mo, Ru or Hf, on a native oxide, or for any precursor on a layer.", "definitions": "Energies are electronic ones, in eV, with no zero-point term. A binding energy, a top and a reaction energy count from the surface and the molecule apart, and are negative where they lie lower. A reaction's top is its highest saddle, or what stands in for one, and its products may lie higher still. Its barrier is that top above the whole molecule's bound state, as it's given. No barrier was searched between that state and the gas or a path's start, so the desorption barrier is taken as the binding's size. A reaction's values are those of the site where its path was followed, and its product may lie lower at another. A table of the fastest reaction's rates takes each method's own fastest at each temperature. But on a layer each reaction's way in from the gas was followed too, and gives the top where it's the harder step. A layer's loss counts from the intact layer, with any co-reactant apart. It's that of one of the better-held molecules, so a weaker one may go sooner, and the last ones later. A method that has no value for it is given r²SCAN+rVV10's in the fates. Those and the uptakes are a freshly dosed layer's, before any co-reactant. A star marks what is bound to the surface, and ·H a molecule or ligand that has taken up a hydrogen.", "rates": {"about": "Rates are by transition-state theory, from each named method's energies on r²SCAN+rVV10's structures, with a value for each temperature. The spread is the range of the methods' logarithms. rev-vdW-DF2 and optB88-vdW are close kin, so their agreement shows little. Gases are ideal, with their translation, rigid rotation, symmetry number and spin. Calculated vibrations are r²SCAN+rVV10's harmonic ones, of the whole molecule and of the surface's light atoms that it engages. A small imaginary one counts as real, and any under 50 cm⁻¹ is raised to that. Vibrations from the clean face are r²SCAN+rVV10's harmonic ones for the same sort of state without the inhibitor, so they leave out any entropy that crowding takes. Estimated vibrations come from a rule of ours, which turns a gas's rigid motions into soft vibrations and is fitted to calculated ones, so their prefactors are only typical ones. On 919 calculated states, most of them outside that fit, it misses the free energy's thermal part by 12% on average (about 13-fold in a rate at 280 °C), and by far more with bulky ligands, so it's shifted to match a like calculated state where there is one. Every site is taken to cover 0.2 nm², to match the calculated one, to ignore its neighbours and to trap each molecule that strikes it while it's empty. Desorption follows from that by detailed balance. “At once” marks a constant over kT/h, about 10¹³ s⁻¹, where this theory fails and no spread is given. A reaction's rate is how fast an unreacted site is converted for good, if that were its only reaction. A product can fall back until its by-product leaves, or until a further step uses it up, which is assumed to take a second. Only the time that a site spends unreacted is counted, unless a reaction's note says otherwise, so a rate can exceed that step's. A reaction with no barrier, whose product lies below the bound molecule, is taken straight from the gas, with no wait as that molecule, so its rate is an upper limit. A layer's group that leaves as a molecule counts as lost only once it's in the gas. An H atom that splits off an arriving molecule on a metal is assumed not to return. The rate includes the wait for a molecule, so it can't exceed the collisions, and methods that all reach that limit may still differ on the barrier. Tunnelling, other conformers and a weakly bound molecule's free gliding are left out, so the spread isn't the whole error. These are single steps on an ideal face, and not rates of growth.", "celsius": [250, 400, 550], "pressures_Pa": {"precursor": 10, "inhibitor": 100, "co-reactant": 100}}, "surfaces": {"Mo(110)": {"is": "bare Mo(110)", "work_function_eV": {"r²SCAN+rVV10": 4.74}}, "crystalline HfO₂": {"is": "hydroxylated monoclinic HfO₂(-111), with 2.3 terminal OH and 2.3 bridging OH per nm²", "note": "A terminal OH can lean over to bridge two Hf at almost no change of energy, so an adsorbate can move it. On the like face of ZrO₂ every OH is bridging.", "slab's_band_edges_from_the_vacuum_eV": {"r²SCAN+rVV10": {"highest_filled": -7.01, "lowest_empty": -2.15}, "HSE06-D3(BJ)": {"highest_filled": -7.74, "lowest_empty": -1.76}}}}, "precursor_on_the_clean_surfaces": {"Mo(110)": {"cell": "1.12 nm², 64 atoms before the gas, 3×3 k-points and 540 eV", "doubts": ["Some of these results are doubtful; see the notes after them."], "whole_molecule": {"held_by": "4 bonds between its Mo and the face's Mo, 4 bonds between its O and the face's Mo and 5 bonds between its Cl and the face's Mo", "shortest_distances_Å": {"its Mo to the face's Mo": 2.39, "its O to the face's Mo": 1.91, "its Cl to the face's Mo": 2.51}, "its_most_stretched_bond": "Mo–Cl, by 27%", "bader_charge_of_the_bound_molecule_e": -2.42, "binding_energy_eV": {"r²SCAN+rVV10": -5.06, "rev-vdW-DF2": -4.54, "optB88-vdW": -4.52, "spread": "0.54 eV (11%)"}, "vibrations": "calculated", "desorption": {"log10_prefactor_per_second_at_400_C": 17.6, "log10_rate_constant_per_second": {"r²SCAN+rVV10": [-30.1, -19.5, -12.7], "rev-vdW-DF2": [-25.1, -15.5, -9.5], "optB88-vdW": [-24.9, -15.4, -9.4], "spread": [5.2, 4.1, 3.3]}}}, "fastest_reaction_by_r²SCAN+rVV10_at_400_C": {"equation": "MoO₂Cl₂ → MoO₂Cl* + Cl*", "doubts": ["Some of these results are doubtful; see the notes after them."], "sort": "scission of its Mo–Cl bond", "bader_charge_of_the_gas's_atoms_at_its_end_e": -2.71, "reaction_energy_eV": {"r²SCAN+rVV10": -5.98, "rev-vdW-DF2": -5.35, "optB88-vdW": -5.3, "spread": "0.68 eV (11%)"}, "vibrations": "calculated", "notes_on_the_results": {"doubts": ["No barrier was found on the path to its product, so its rate is an upper limit.", "Its reaction energy is that of a lower form of the product, to which no way was calculated."]}}, "other_reactions": [{"equation": "MoO₂Cl₂ → MoOCl* + O* + Cl*, in which further bonds part too", "doubts": ["Some of these results are doubtful; see the notes after them."], "r²SCAN+rVV10": {"reaction_energy_eV": -6.15}, "notes_on_the_results": {"doubts": ["Another proposed path, which might be lower, came to nothing in DFT.", "One of its bonds parts where no saddle was located, so its saddle is that of another stage.", "Bonds other than its own changed too, and the energies include that."]}}], "notes_on_the_results": {"doubts": ["The bound molecule has a bond far longer than in the gas (Mo–Cl, by 27%), so it's only loosely called whole.", "The single point of the bound molecule has a force of 0.18 eV/Å, where the run that made its structure had 0.02. That run had no spin, and the single point has moments."]}}, "crystalline HfO₂": {"cell": "1.31 nm², 126 atoms before the gas, 1×1 k-points and 540 eV", "whole_molecule": {"held_by": "1 bond between its O and the face's Hf, 2 bonds between its Mo and the face's O and 1 bond between its Cl and the face's Hf", "shortest_distances_Å": {"its O to the face's Hf": 2.17, "its Mo to the face's O": 2.06, "its Cl to the face's Hf": 2.63}, "its_most_stretched_bond": "Mo–Cl, by 12%", "bader_charge_of_the_bound_molecule_e": -0.19, "binding_energy_eV": {"r²SCAN+rVV10": -2.4, "rev-vdW-DF2": -1.89, "optB88-vdW": -2.06, "HSE06-D3(BJ)": -2.44, "ωB97M-V": -2.41, "spread": "0.55 eV (23%)"}, "vibrations": "calculated", "desorption": {"log10_prefactor_per_second_at_400_C": 18.2, "log10_rate_constant_per_second": {"r²SCAN+rVV10": [-3.6, 1.3, 4.3], "rev-vdW-DF2": [1.3, 5.1, 7.5], "optB88-vdW": [-0.3, 3.8, 6.4], "HSE06-D3(BJ)": [-4.0, 1.0, 4.1], "ωB97M-V": [-3.7, 1.2, 4.3], "spread": [5.3, 4.1]}}}, "fastest_reaction_by_r²SCAN+rVV10_at_400_C": {"equation": "O–H* + MoO₂Cl₂ → O–MoO₂Cl* + HCl", "sort": "exchange of its Cl with the face's O–H", "lengths_at_its_top_Å": {"O–H, parting": 1.05, "H–Cl, forming": 1.83, "Mo–O, forming": 1.93}, "reaction_energy_with_the_by_product_in_the_gas_eV": {"r²SCAN+rVV10": -1.82, "rev-vdW-DF2": -1.46, "optB88-vdW": -1.57, "HSE06-D3(BJ)": -1.81, "ωB97M-V": -1.74, "spread": "0.36 eV (20%)"}, "desorption_barrier_of_the_by_product_eV": {"r²SCAN+rVV10": 0.51, "rev-vdW-DF2": 0.44, "optB88-vdW": 0.49, "HSE06-D3(BJ)": 0.54, "ωB97M-V": 0.41, "spread": "0.13 eV (25%)"}, "vibrations": "calculated and estimated", "log10_prefactor_per_second_at_400_C": 14.3, "notes_on_the_results": {"doubts": ["A path with a saddle 0.30 eV lower was passed over, for its poorer product or its other stages."]}}, "other_reactions": [{"equation": "MoO₂Cl₂ → MoO₂Cl* + Cl*", "r²SCAN+rVV10": {"reaction_energy_eV": -2.34}, "notes_on_the_results": {"doubts": ["No barrier was found.", "At 400 °C its product mostly falls back."]}}]}}, "inhibitor_on_the_clean_surfaces": {"Mo(110)": {"cell": "1.12 nm², 64 atoms before the gas, 3×3 k-points and 510 eV", "whole_molecule": {"held_by": "2 bonds between its S and the face's Mo", "shortest_distances_Å": {"its S to the face's Mo": 2.42}, "bader_charge_of_the_bound_molecule_e": -0.24, "binding_energy_eV": {"r²SCAN+rVV10": -2.05, "rev-vdW-DF2": -1.85, "optB88-vdW": -1.84, "spread": "0.21 eV (10%)"}, "vibrations": "calculated", "desorption": {"log10_prefactor_per_second_at_400_C": 17.8, "log10_rate_constant_per_second": {"r²SCAN+rVV10": [-0.9, 3.3, 5.9], "rev-vdW-DF2": [1.0, 4.8, 7.1], "optB88-vdW": [1.1, 4.9, 7.2], "spread": [2.0, 1.6, 1.3]}}}, "fastest_reaction_by_r²SCAN+rVV10_at_400_C": {"equation": "BuSH → C₄H₉S* + H*", "sort": "a reaction in which its S–H bond parts", "lengths_at_its_top_Å": {"S–H, parting": 1.41}, "bader_charge_of_the_gas's_atoms_at_its_end_e": -1.1, "reaction_energy_eV": {"r²SCAN+rVV10": -3.77, "rev-vdW-DF2": -3.44}, "vibrations": "calculated and estimated", "log10_prefactor_per_second_at_400_C": 12.4}, "other_reactions": [{"equation": "BuSH → SBu* + H*, by S–H scission", "r²SCAN+rVV10": {"reaction_energy_eV": -3.78}}, {"equation": "BuSH → C₄H₉S* + H*, by C–H scission", "r²SCAN+rVV10": {"reaction_energy_eV": -2.39}}]}, "crystalline HfO₂": {"cell": "1.31 nm², 126 atoms before the gas, 1×1 k-points and 540 eV", "whole_molecule": {"held_by": "1 bond between its S and the face's Hf and 1 hydrogen bond between its H and the face's O", "shortest_distances_Å": {"its S to the face's Hf": 2.85, "its H to the face's O": 1.86}, "bader_charge_of_the_bound_molecule_e": 0.04, "binding_energy_eV": {"r²SCAN+rVV10": -1.26, "rev-vdW-DF2": -1.06, "optB88-vdW": -1.25, "HSE06-D3(BJ)": -1.35, "ωB97M-V": -1.27, "spread": "0.29 eV (23%)"}, "vibrations": "calculated", "desorption": {"log10_prefactor_per_second_at_400_C": 17.7, "log10_rate_constant_per_second": {"r²SCAN+rVV10": [6.9, 9.3, 10.8], "rev-vdW-DF2": [8.7, 10.7, 12.0], "optB88-vdW": [6.9, 9.3, 10.8], "HSE06-D3(BJ)": [5.9, 8.6, 10.2], "ωB97M-V": [6.8, 9.2, 10.8], "spread": [2.8, 2.1, 1.8]}}}, "fastest_reaction_by_r²SCAN+rVV10_at_400_C": {"equation": "OH* + BuSH → SBu* + H₂O (one of its paths)", "sort": "condensation of its S–H with the face's O–H group", "lengths_at_its_top_Å": {"S–H, parting": 1.61, "H–O, forming": 1.26, "Hf–S, forming": 3.74}, "desorption_barrier_of_the_by_product_eV": {"r²SCAN+rVV10": 0.71, "rev-vdW-DF2": 0.65, "optB88-vdW": 0.69, "HSE06-D3(BJ)": 0.7, "ωB97M-V": 0.65, "spread": "0.06 eV (8%)"}, "vibrations": "calculated", "log10_prefactor_per_second_at_400_C": 12.8}, "other_reactions": [{"equation": "BuSH → SBu* + H*, by S–H scission", "r²SCAN+rVV10": {"reaction_energy_eV": -1.22}, "notes_on_the_results": {"doubts": ["At 400 °C its product mostly falls back."]}}, {"equation": "OH* + BuSH → SBu* + H₂O (one of its paths)", "notes_on_the_results": {"doubts": ["A path with a saddle 0.25 eV lower was passed over, for its poorer product or its other stages."]}}]}}, "inhibitor_layers": {"Mo(110)": {"form": "a layer of C₄H₉S from BuSH, held by S–Mo bonds (BuSH → C₄H₉S* + ½ H₂)", "molecules_in_the_cell": 9, "molecules_per_nm2": 5.9, "height_Å": 7.8, "bonds_to_the_face": {"S–Mo": {"for_each_molecule": 3.0, "mean_Å": 2.52}}, "share_of_the_face_hidden_from_above": 1.0, "widest_opening_from_above_Å": 0.0, "widest_opening_with_one_missing_Å": 0.5, "energy_of_adding_the_first_eV": {"r²SCAN+rVV10": -3.02, "rev-vdW-DF2": -2.81, "optB88-vdW": -2.8, "spread": "0.22 eV (7%)"}, "loss_by_heat": {"equation": "C₄H₉S* → C₄H₉* + S*", "doubts": ["Some of these results are doubtful; see the notes after them."], "reaction_energy_eV": {"r²SCAN+rVV10": -0.21, "rev-vdW-DF2": -0.24, "optB88-vdW": -0.14, "spread": "0.10 eV (48%)"}, "vibrations": "calculated and estimated", "notes_on_the_results": {"doubts": ["By r²SCAN+rVV10 at 400 °C its product mostly falls back, so its rate of crossing is an upper limit on its decomposing by this path.", "In C₄H₉S* → C₄H₉* + S* nothing was followed to the gas. Its products were reached by no joined path, and may still lie far above their lowest places. So the molecule may decompose nearly as fast as it crosses that top.", "Its reaction energy is that of a lower form of the product, to which no way was calculated.", "The layer is crowded, in that its weakest molecule gains 0.7 eV less than a lone one in r²SCAN+rVV10. Any one molecule's loss can relieve that, so a fast loss may only thin the layer."]}}, "loss_by_H₂": {"equation": "C₄H₉S* + H₂ → BuSH + H*", "doubts": ["Some of these results are doubtful; see the notes after them."], "reaction_energy_with_the_by_product_in_the_gas_eV": {"r²SCAN+rVV10": 1.88, "rev-vdW-DF2": 1.78, "optB88-vdW": 2.0, "spread": "0.22 eV (12%)"}, "vibrations": "calculated", "log10_rate_per_molecule_per_second": {"r²SCAN+rVV10": [-10.2, -2.1], "rev-vdW-DF2": [-7.8, -3.8, -1.6], "optB88-vdW": [-9.7, -5.4, -2.9]}, "notes_on_the_results": {"doubts": ["Its saddle is that of one stage of the reaction, and wasn't joined to the reactants and the product, so a higher one may lie on the way.", "The saddle relaxes back to a split H₂, whose energy is known only in r²SCAN+rVV10. The other methods' rates shift that by their median difference in 35 like losses on this face.", "This is of H₂'s binding. No bound state of the whole molecule was found.", "The layer is crowded, in that its weakest molecule gains 0.7 eV less than a lone one in r²SCAN+rVV10. Any one molecule's loss can relieve that, so a fast loss may only thin the layer."]}}}, "crystalline HfO₂": {"form": "a layer of C₄H₉S from BuSH, held by S–Hf bonds, in place of some of the face's OH (BuSH + OH* → C₄H₉S* + H₂O)", "molecules_in_the_cell": 5, "molecules_per_nm2": 3.8, "bonds_to_the_face": {"S–Hf": {"for_each_molecule": 1.8, "mean_Å": 2.67}}, "share_of_the_face_hidden_from_above": 0.94, "widest_opening_from_above_Å": 2.1, "widest_opening_with_one_missing_Å": 2.8, "face's_protons_left_in_the_cell": {"O–H": 1}, "energy_of_adding_the_first_eV": {"r²SCAN+rVV10": -0.35, "rev-vdW-DF2": -0.24, "optB88-vdW": -0.33, "HSE06-D3(BJ)": -0.62, "ωB97M-V": -0.41, "spread": "0.38 eV (109%)"}, "loss_by_heat": {"equation": "C₄H₉S* + H* → BuSH", "doubts": ["Some of these results are doubtful; see the notes after them."], "note": "In r²SCAN+rVV10 its top is crossed far faster than this, and the rate is set by the escape of what leaves.", "reaction_energy_with_the_by_product_adsorbed_eV": {"r²SCAN+rVV10": 0.66, "rev-vdW-DF2": 0.55, "optB88-vdW": 0.52, "HSE06-D3(BJ)": 0.73, "ωB97M-V": 0.67, "spread": "0.21 eV (32%)"}, "reaction_energy_with_the_by_product_in_the_gas_eV": {"r²SCAN+rVV10": 1.94, "rev-vdW-DF2": 1.71, "optB88-vdW": 1.94, "HSE06-D3(BJ)": 2.13, "ωB97M-V": 2.07, "spread": "0.42 eV (22%)"}, "vibrations": "calculated", "notes_on_the_results": {"doubts": ["Its saddle is very loose, or another motion's.", "The step C₄H₉S* + H* → BuSH uses up a cell's 1 remaining acidic H, so by itself it can take at most 1 of its 5 molecules, and only thins the layer.", "The layer is crowded, in that its weakest molecule gains 0.5 eV less than a lone one in r²SCAN+rVV10. Any one molecule's loss can relieve that, so a fast loss may only thin the layer."]}}, "notes_on_the_results": {"doubts": ["At 200 °C, with the inhibitor at 100 Pa and what it gives off at 0.1 Pa, this layer's free energy is about 0.3 eV a cell above that of a layer of 3 molecules, by r²SCAN+rVV10 and a lone molecule's thermal terms. So it would fill only with more of the inhibitor, or less of that gas."]}}}, "precursor_on_a_full_layer": {"crystalline HfO₂": {"note": "These take the layer as given, though r²SCAN+rVV10 doesn't show it to stay at 250 or 400 or 550 °C.", "cell": "1.31 nm², with 186 atoms in the slab and its layer, 1×1 k-points and a cutoff of 540 eV", "whole_molecule": {"held_by": "bonding of its Mo to an inhibitor's S, bonding of its O to the face's Hf and bonding of its Cl to the face's Hf", "shortest_distances_Å": {"its Cl to the face's Hf": 2.86, "its O to the face's Hf": 2.33, "its Mo to an inhibitor's S": 2.43}, "height_of_its_Mo_above_the_undisturbed_layer's_highest_heavy_atom_Å": -3.3, "bader_charge_of_the_bound_molecule_e": -0.4, "binding_energy_eV": {"r²SCAN+rVV10": -1.24, "rev-vdW-DF2": -0.92, "optB88-vdW": -1.13, "HSE06-D3(BJ)": -1.46, "ωB97M-V": -1.26, "spread": "0.54 eV (44%)"}, "vibrations": "estimated", "desorption": {"log10_prefactor_per_second_at_400_C": 17.1, "log10_rate_constant_per_second": {"r²SCAN+rVV10": [6.8, 9.1, 10.5], "rev-vdW-DF2": [9.8, 11.4, 12.4], "optB88-vdW": [7.8, 9.9, 11.2], "HSE06-D3(BJ)": [4.7, 7.5, 9.2], "ωB97M-V": [6.6, 8.9, 10.4], "spread": [5.1, 3.9, 3.2]}}}}}, "precursor_on_a_layer_with_one_molecule_missing": {"Mo(110)": {"note": "These take the layer as given, though r²SCAN+rVV10 doesn't show it to stay at 250 or 400 or 550 °C.", "doubts": ["Some of these results are doubtful; see the notes after them."], "not_searched": ["The products of scission of its Mo–Cl bond didn't keep their bonds as DFT relaxed them."], "whole_molecule": {"held_by": "the charge that it has traded with the surface, with no bond or hydrogen bond, going by distances", "shortest_distances_Å": {"its Mo to an inhibitor's H": 3.21}, "height_of_its_Mo_above_the_undisturbed_layer's_highest_heavy_atom_Å": 1.0, "bader_charge_of_the_bound_molecule_e": -0.6, "binding_energy_eV": {"r²SCAN+rVV10": -1.08, "rev-vdW-DF2": -0.75, "optB88-vdW": -0.92, "spread": "0.33 eV (31%)"}, "vibrations": "estimated", "desorption": {"log10_prefactor_per_second_at_400_C": 16.4, "log10_rate_constant_per_second": {"r²SCAN+rVV10": [7.4, 9.4, 10.7], "rev-vdW-DF2": [10.6, 11.9, 12.7], "optB88-vdW": [8.9, 10.6, 11.6], "spread": [3.2, 2.5, 2.0]}}}, "notes_on_the_results": {"doubts": ["The whole precursor binds more strongly once it has entered between the inhibitors, which is listed as a reaction.", "The bound precursor is partly or wholly an ion, with no bond to the face or the layer. Such ions repel, so this binding holds only for about one to a cell, and doesn't show that they would fill the sites. No hybrid checked that transfer of charge, which semilocal functionals tend to overstate."]}}, "crystalline HfO₂": {"note": "These take the layer as given, though r²SCAN+rVV10 doesn't show it to stay at 250 or 400 or 550 °C.", "cell": "1.31 nm², with 174 atoms in the slab and its layer, 1×1 k-points and a cutoff of 540 eV", "doubts": ["Some of these results are doubtful; see the notes after them."], "whole_molecule": {"held_by": "bonding of its Mo to an inhibitor's S, bonding of its O to the face's Hf, bonding of its Cl to the face's Hf, bonding of its Mo to the face's O and hydrogen bonding of its Cl to the face's H", "shortest_distances_Å": {"its Cl to the face's Hf": 2.82, "its O to the face's Hf": 2.18, "its Mo to an inhibitor's S": 2.43}, "bader_charge_of_the_bound_molecule_e": -0.4, "binding_energy_eV": {"r²SCAN+rVV10": -2.0, "rev-vdW-DF2": -1.67, "optB88-vdW": -1.86, "HSE06-D3(BJ)": -2.21, "spread": "0.54 eV (27%)"}, "vibrations": "estimated", "desorption": {"log10_prefactor_per_second_at_400_C": 17.1, "log10_rate_constant_per_second": {"r²SCAN+rVV10": [-0.5, 5.9], "rev-vdW-DF2": [2.6, 5.9, 7.9], "optB88-vdW": [0.8, 4.5, 6.7], "HSE06-D3(BJ)": [-2.5, 1.9]}}}, "other_reactions": [{"doubts": ["Some of these results are doubtful; see the notes after them."], "notes_on_the_results": {"doubts": ["No barrier was found.", "At 400 °C its product mostly falls back.", "That nothing hinders its way from the gas is the learned potential's finding alone."]}}], "notes_on_the_results": {"doubts": ["D3's coefficients for Mo switch near these structures, by a step of about 0.14 eV for each such atom, so HSE06-D3(BJ)'s values are less sure."]}}}, "comparison": {"about": "These are calculated steps on ideal slabs, and no forecast of whether or where a film grows, even where the methods agree. A rule that we built on such steps called 22 of 50 published cases of selective deposition rightly (44%), where always saying “no selectivity” gets 25. What follows comes from the same states as the rates above. The precursor's uptake is how often an empty site gains it for at least a second. Where the bound molecule stays that long, every collision is assumed to count, less any that a calculated saddle before that state turns back. Otherwise it's the collisions times the chance of its likeliest reaction that leaves its central atom there. It has a range where a product can fall back or carry that atom off, or where the whole molecule, if it ignored its neighbours, would fill most sites but leaves within a second, as the further step that uses that state up takes a second or no time. Where r²SCAN+rVV10 has a by-product leave within that second, its calculated exit is the further step, and gives no range. By our own criterion the inhibitor stays where a lone molecule takes the layer's form within 100 s at 100 Pa, and then can't return to the gas within a second. A form that loses an H to a metal, or an acidic one to a bare metallic nitride's N or a metal's adsorbed O (whose hop to the metal is assumed), stays instead unless it's over 0.2 eV uphill in free energy, with that H adsorbed or gone as H₂ at 0.1 Pa, and always where we lack the H's energy. The layer is then taken to be complete, unless heat removes one of its molecules, or takes one over the top of a scission on a metal (other than a β hydrogen's), within a second, which may only thin it, and the precursor then has no rate. Nor has it where a form that wouldn't last crosses such a top, or loses one of two fragments other than H, sooner than it returns to the gas. Otherwise, where no form stays the surface is taken to be clean, though a few molecules may still break there, and where only another form does, whose layer wasn't calculated, the precursor has no rate. A layer is full by our own cut-off on what a further molecule gains, and a missing molecule's site is as it was before the inhibitor came. Further bonds, cross-links and reactions of a molecule's leftover ligands are left out, and only a few sorts of loss were searched. A form that has given off a by-product is assumed not to return, though on a hydroxylated oxide it might, by taking a neighbouring OH's proton.", "the_inhibitor's_fate": {"Mo(110)": {"r²SCAN+rVV10": ["thins or decomposes", "thins or decomposes", "thins or decomposes"], "rev-vdW-DF2": ["thins or decomposes", "thins or decomposes", "thins or decomposes"], "optB88-vdW": ["thins or decomposes", "thins or decomposes", "thins or decomposes"]}, "crystalline HfO₂": {"r²SCAN+rVV10": ["is thinned by heat", "is thinned by heat", "is thinned by heat"], "rev-vdW-DF2": ["is thinned by heat", "is thinned by heat", "is thinned by heat"], "optB88-vdW": ["is thinned by heat", "is thinned by heat", "is thinned by heat"], "HSE06-D3(BJ)": ["stays", "is thinned by heat", "is thinned by heat"], "ωB97M-V": ["stays", "is thinned by heat", "is thinned by heat"]}}, "log10_of_the_precursor's_uptake_on_Mo(110)_over_that_on_crystalline HfO₂": {"without the inhibitor": {"r²SCAN+rVV10": [0.0, 0.0, 0.0], "rev-vdW-DF2": [0.0, 0.0, 0.0], "optB88-vdW": [0.0, 0.0, 0.0], "spread": [0.0, 0.0, 0.0]}}, "at_400_C": {"without the inhibitor": "By r²SCAN+rVV10, on Mo(110) the precursor binds by 5.1 eV and stays, and is assumed to be taken up at every collision, which is an upper limit, as any barrier on its way in is left out. On Mo(110) its bound state already has a bond far longer than in the gas, and so is partly reacted. On crystalline HfO₂ the precursor is taken up by reacting (O–H* + MoO₂Cl₂ → O–MoO₂Cl* + HCl), at about 10^4 s⁻¹. Its calculated uptake is within tenfold on the two by all 3 methods. It's over 1 s⁻¹ on both by all 3 methods."}}, "run_times": {"about": "Measured hours of all the calculations that this pair draws on, most of which other records share. A card is a GPU.", "programs": ["dft", "dft", "PET-MAD-S 1.6.0", "dft-python", "simple-dftd3 1.7"], "r²SCAN+rVV10": {"core_hours": 2240.7}, "rev-vdW-DF2": {"core_hours": 293.45}, "optB88-vdW": {"core_hours": 339.48}, "HSE06-D3(BJ)": {"core_hours": 413.23}, "ωB97M-V": {"core_hours": 902.3}, "searches, and other runs": {"core_hours": 1135.94, "card_hours": 0.37}}}